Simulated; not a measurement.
{"formula": "CaMnOSe", "space_group": "Pnma", "property": "effective masses", "method": {"name": "r²SCAN without spin–orbit coupling or phonons, as the bare bands' conductivity masses, averaged over each edge's carriers at 300 K", "program": "The DFT code and BoltzTraP2 26.3.1", "known_error": "We have no test on magnets or on bands as narrow as its holes', whose masses depend strongly on the functional, and whose real carriers often hop as small polarons."}, "notes": ["A carrier's mass is the harmonic mean over directions.", "The distance to the next band is the least at one k-point, among the states within 0.1 eV of the edge.", "The masses are averaged over magnetic domains.", "The moments are held in their order, which a real crystal may have lost at 300 K. Another order, even of nearly the same energy, can halve or double a heavy mass.", "The remaining notes are on the crystal's structure and ground state.", "r²SCAN can choose the wrong magnetic order, or give one to a crystal that really has none."], "caution": "Some of these results are doubtful; see the notes after them.", "values": {"electron_mass_mₑ": 0.58, "electron_masses_by_direction_mₑ": {"along c": 0.5, "along a": 0.59, "along b": 0.67}, "electron_density_of_states_mass_mₑ": 0.5, "effective_density_of_conduction_states_at_300_K_per_cm3": 8.8e+18, "distance_to_the_next_conduction_band_of_its_spin_eV": 0.04, "hole_mass_mₑ": 3.4, "hole_masses_by_direction_mₑ": {"along c": 2.3, "along a": 3.6, "along b": 5.6}, "hole_density_of_states_mass_mₑ": 6.0, "effective_density_of_valence_states_at_300_K_per_cm3": 3.6e+20, "distance_to_the_next_valence_band_of_its_spin_eV": 0.0}, "structure": {"cell": {"a": 5.948, "b": 3.881, "c": 13.531}, "sites": [["Ca", "4c", 0.2455, 0.25, 0.0872], ["Mn", "4c", 0.1339, 0.25, 0.7996], ["O", "4c", 0.3047, 0.25, 0.6763], ["Se", "4c", 0.2407, 0.25, 0.4121]], "relaxed_in": "r²SCAN", "starting_structure": "a calculated one from the Open Quantum Materials Database"}, "ground_state": {"method": "r²SCAN", "program": "dft", "energy_above_hull_meV_per_atom": 0, "magnetic_order": "antiferromagnetic"}, "notes_on_the_results": {"notes": ["HSE06 puts a band edge in another valley, so the masses may differ from these.", "The magnetic cell is twice as large as the crystal's primitive cell. That folds the bands, so the next band can be the same one, brought from another wavevector.", "The remaining notes are on the crystal's structure and ground state.", "Without a U, the gap in r²SCAN of a compound with moments on an open d shell can be several times too narrow."]}, "run_times": {"this_property": ["r²SCAN single point with band energies, 9 runs (32 atoms, 64 k-points, spin-polarised): from 34 s (bands at 1 k-point) to 3.7 min (bands at 214 k-points) on 16 vCPUs, summing to 23 min.", "BoltzTraP2, band interpolation and Boltzmann transport (32 atoms, 34 bands, 512 irreducible k-points): 18 s on 4 vCPUs (Intel Xeon).", "Together these used 6.0 vCPU-hours."]}}